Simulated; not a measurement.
{"formula": "NaGdPd2F8", "space_group": "I422", "property": "orbital make-up of the electronic states", "method": {"name": "r²SCAN, with Löwdin's projections of the states", "program": "our DFT code", "known_error": "In our tests on 61 crystals, our DFT code and VASP agreed within 0.05 eV on a centre and 1 point on a share nine times in ten, but another choice of orbitals often changes a share by 10 to 60% of itself, and typically moves a centre by 0.1 eV, or by 0.3 for an early metal's d and 0.7 for a metal's p."}, "notes": ["Our DFT code projects the states on free atoms' orbitals, made orthogonal by Löwdin's method, and our own script averages over energy, so counts and shares are approximate.", "A shell's centre is the mean energy of the middle 80% of its filled states, over all its element's atoms, and its marks are the means around their 10% and 90% points. Its count includes its share of the bonds, so a formally empty shell has one too.", "What a shell has below the lowest energy that is counted, as in the 2s bands of N, O and F, is left out, so its count can be short.", "r²SCAN puts Gd's filled 4f states about 3 eV too high, and its empty ones too low.", "Energies are from the valence-band top, and states are counted down to −12 eV. A shell may have gaps between its marks, so its centre is a mean and needn't be a level. Weight in a distant band can pull a mark far out, and the centre too.", "The shares of the highest filled and the lowest empty state are means over any states that are degenerate with them. Those within 0.3 eV can differ, since a flatter band nearby can outweigh that state.", "The rest of the states lies in shells that aren't named, such as most elements' outer s, or in no orbital, as between the atoms. Most metals' empty p shells aren't projected on, so their neighbours' counts and shares take in part of that weight.", "The d shell of Gd is wide enough to take in part of the neighbours' states, so its weight in the filled states can be too high.", "These states are calculated without spin–orbit coupling, which would split Gd 4f.", "The remaining notes are on the crystal's structure and ground state.", "The gap of a halide in r²SCAN is typically 25 to 35% too narrow, by our tests.", "r²SCAN can choose the wrong magnetic order, or give one to a crystal that really has none."], "caution": "The crystal's structure or ground state is in some doubt; see the notes after the results.", "structure": {"cell": {"a": 5.535, "c": 10.557}, "sites": [["Na", "2a", 0, 0, 0], ["Gd", "2b", 0, 0, 0.5], ["Pd", "4d", 0, 0.5, 0.25], ["F", "16k", 0.1691, 0.3162, 0.6145]], "relaxed_in": "r²SCAN", "starting_structure": "a calculated one, made by putting other elements into a structure from the Materials Project or the Crystallography Open Database and relaxing it with the learned potential PET-OMat"}, "values": {"filled_shells": {"Gd 5d": {"electrons_per_atom": 0.9, "centre_eV": -5.26, "lower_mark_eV": -6.5, "upper_mark_eV": -2.8}, "Gd 4f": {"electrons_per_atom": 7.0, "centre_eV": -3.53, "lower_mark_eV": -4.4, "upper_mark_eV": -3.2}, "Pd 4d": {"electrons_per_atom": 8.4, "centre_eV": -1.34, "lower_mark_eV": -5.7, "upper_mark_eV": -0.1}, "F 2p": {"electrons_per_atom": 5.6, "centre_eV": -4.58, "lower_mark_eV": -6.1, "upper_mark_eV": -2.8}}, "shares_within_0.3_eV_of_the_valence_band_top_percent": {"Pd 4d": 78, "F 2p": 15, "the rest": 7}, "shares_within_0.3_eV_of_the_conduction_band_bottom_percent": {"Pd 4d": 65, "F 2p": 27, "Gd 5d": 2, "Gd 4f": 1, "the rest": 6}, "shares_of_the_highest_filled_state_percent": {"Pd 4d": 75, "F 2p": 19, "the rest": 6}, "shares_of_the_lowest_empty_state_percent": {"Pd 4d": 66, "F 2p": 22, "Gd 5d": 5, "the rest": 6}, "other_spins_edge_below_the_valence_band_top_eV": 0.0, "other_spins_edge_above_the_conduction_band_bottom_eV": 0.05, "top_and_bottom_have_opposite_spins": true}, "ground_state": {"method": "r²SCAN", "program": "our DFT code", "energy_above_hull_meV_per_atom": 27, "magnetic_order": "ferromagnetic", "kind_of_order_is_decided_in_this_method": false}, "notes_on_the_results": {"notes": ["The remaining notes are on the crystal's structure and ground state.", "The magnetic order is undecided, since the lowest states are too close to rank with confidence."]}, "run_times": {"this_property": ["Our DFT code, r²SCAN single point with density of states (12 atoms, 5×5×5 k-mesh, 12×12×12 k-mesh for the density of states, spin-polarised): 63 s on 16 vCPUs (Intel Xeon)."]}}